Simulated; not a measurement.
{"formula": "C12H14N4", "space_group": "P-1", "property": "orbital make-up of the electronic states", "method": {"name": "r²SCAN+rVV10, with Löwdin's projections of the states", "program": "our DFT code", "known_error": "In our tests on 61 crystals, our DFT code and VASP agreed within 0.05 eV on a centre and 1 point on a share nine times in ten, but another choice of orbitals often changes a share by 10 to 60% of itself, and typically moves a centre by 0.1 eV, or by 0.3 for an early metal's d and 0.7 for a metal's p."}, "notes": ["Our DFT code projects the states on free atoms' orbitals, made orthogonal by Löwdin's method, and our own script averages over energy, so counts and shares are approximate.", "A shell's centre is the mean energy of the middle 80% of its filled states, over all its element's atoms, and its marks are the means around their 10% and 90% points. Its count includes its share of the bonds, so a formally empty shell has one too.", "Energies are from the valence-band top, and states are counted down to −12 eV. A shell may have gaps between its marks, so its centre is a mean and needn't be a level. Weight in a distant band can pull a mark far out, and the centre too.", "The shares of the highest filled and the lowest empty state are means over any states that are degenerate with them. Those within 0.3 eV can differ, since a flatter band nearby can outweigh that state.", "The rest of the states lies in shells that aren't named, such as most elements' outer s, or in no orbital, as between the atoms.", "The remaining notes are on the crystal's structure and ground state.", "In a crystal of molecules, the gap in r²SCAN+rVV10 was typically 35 to 45% narrower than by G₀W₀ in our tests."], "caution": "Some of these results are doubtful; see the notes after them.", "structure": {"cell": {"a": 4.797, "b": 5.087, "c": 10.033, "alpha": 105.15, "beta": 93.02, "gamma": 93.26}, "sites": [["C", "2i", 0.0292, 0.3601, 0.1009], ["C", "2i", 0.1778, 0.7276, 0.0054], ["C", "2i", 0.2093, 0.5899, 0.108], ["C", "2i", 0.2409, 0.0542, 0.6313], ["C", "2i", 0.259, 0.34, 0.6035], ["C", "2i", 0.4281, 0.6873, 0.2211], ["H", "2i", 0.0485, 0.249, 0.1791], ["H", "2i", 0.0314, -0.0034, 0.6575], ["H", "2i", 0.0696, 0.4466, 0.6299], ["H", "2i", 0.2908, 0.8945, 0.5407], ["H", "2i", 0.2947, 0.3329, 0.496], ["H", "2i", 0.3172, 0.9041, 0.0089], ["H", "2i", 0.4929, 0.3144, 0.2647], ["N", "2i", 0.4457, 0.07, 0.748], ["N", "2i", 0.5003, 0.5228, 0.3036]], "relaxed_in": "r²SCAN+rVV10", "starting_structure": "a measured one from the Crystallography Open Database"}, "values": {"filled_shells": {"C 2p": {"electrons_per_atom": 2.8, "centre_eV": -5.63, "lower_mark_eV": -10.1, "upper_mark_eV": -2.2}, "H 1s": {"electrons_per_atom": 0.7, "centre_eV": -6.38, "lower_mark_eV": -10.8, "upper_mark_eV": -2.8}, "N 2p": {"electrons_per_atom": 3.8, "centre_eV": -4.38, "lower_mark_eV": -9.9, "upper_mark_eV": -0.4}}, "shares_within_0.3_eV_of_the_valence_band_top_percent": {"N 2p": 74, "H 1s": 12, "C 2p": 11, "the rest": 3}, "shares_within_0.3_eV_of_the_conduction_band_bottom_percent": {"C 2p": 70, "N 2p": 23, "H 1s": 3, "the rest": 4}, "shares_of_the_highest_filled_state_percent": {"N 2p": 75, "C 2p": 12, "H 1s": 11, "the rest": 2}, "shares_of_the_lowest_empty_state_percent": {"C 2p": 70, "N 2p": 22, "H 1s": 4, "the rest": 4}}, "ground_state": {"method": "r²SCAN+rVV10", "program": "our DFT code", "energy_above_hull_meV_per_atom": 167, "magnetic_order": "none"}, "notes_on_the_results": {"notes": ["What a shell has below the lowest energy that is counted, as in the 2s bands of N, O and F, is left out, so its count can be short. That limit may run through a band here, so the marks and centres of C 2p and H 1s may depend on it."]}, "run_times": {"this_property": ["Our DFT code, r²SCAN+rVV10 single point with density of states (30 atoms, 90 k-points, 792-point k-mesh for the density of states): 51 s on 16 vCPUs (AMD EPYC)."]}}